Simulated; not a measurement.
{"material": "amorphous SiO₂/largely crystalline HfO₂ with an oxide layer of 75% Ta and 25% In", "family": "dipole layers between amorphous silica and largely crystalline hafnia", "design": {"dopant": "In", "codopant": "Ta", "share": 75}, "added_cations_1e14_per_cm2": {"In": 1.81, "Ta": 5.44}, "method": "Learned potentials made this structure. NEP89 quenched the two films, and PET-MAD relaxed them, and then, with every mass set to 25 u, melted the middle of the stack at 5000 K, held it at 3200 K for 4.5 ps, cooled it to 1400 K in 9 ps and then to 100 K, and relaxed it. r²SCAN at 500 eV (PAW, Γ point, dipole correction) then relaxed it for up to 12 steps, towards 0.12 eV/Å. Atoms tagged 0 stayed where the potentials put them, and those tagged 2 moved as one body. The undoped stacks' and crystalline oxides' values were calculated beforehand in the DFT code, with the same PAW files. A threshold shift is the vacuum step of a blank, which is the same stack with a layer of HfO₂, less this stack's.", "check_against_measurements": "This method missed its check: for six elements, differences between mean shifts were 0.32 V off, where 0.25 was allowed and predicting no change gives 0.44. That supports a large change's direction, and not its size. The other quantities are unchecked. No measured shift was compared for In.", "limits": "There is no silicon channel, gate metal or fixed charge, and the layer was put at the interface by hand. The potentials have no explicit long-range electrostatics. PET-MAD's energies favour large dipoles more than r²SCAN's do, so it probably exaggerates differences between layers. The slab's free faces can set its gap. The melt's height is fixed by an assumed volume for each oxide, which the added thickness mostly repeats.", "note": "This is one small glass. Its step scatters from glass to glass by 0.6 to 1.2 V, depending on the layer, so only the mean of many is a prediction. A state's shares are as the DFT code divides it among the atoms, and another division would give other shares.", "zero_of_the_shifts": "The blank only adds HfO₂ to HfO₂, which should shift nothing, yet its vacuum step lies 0.26 ± 0.05 V from that of the stack with no layer, for an unknown cause. So the zero of these shifts is unsure by about that much, and those from the blank were mostly more negative than the measured ones. This layer's mean shift is negative from the blank and positive from the stack with no layer, so the calculation doesn't show which way it moves a threshold.", "threshold_shift_of_all_cells_V": {"mean": -0.148, "standard_error": 0.063, "cells": 125, "mean_from_the_stack_with_no_layer": 0.108}, "r2SCAN": {"vacuum_step_hafnia_less_silica_eV": -0.96, "slab_gap_eV": 3.039, "highest_filled_state_shares": {"O": 0.95, "Si": 0.0, "Hf": 0.05, "Ta": 0.0, "In": 0.0}, "lowest_empty_state_shares": {"O": 0.45, "Si": 0.02, "Hf": 0.03, "Ta": 0.12, "In": 0.38}, "threshold_shift_V": -0.7, "largest_force_left_eV_per_angstrom": 0.048, "dopants": {"In": {"effective_coordination_number": 4.22, "oxygen_bond_angstrom": 2.07, "share_of_its_oxygens_on_Si": 0.22, "share_of_its_oxygens_on_Hf": 0.56}, "Ta": {"effective_coordination_number": 4.82, "oxygen_bond_angstrom": 1.929, "share_of_its_oxygens_on_Si": 0.08, "share_of_its_oxygens_on_Hf": 0.62}}, "Si_O_Si_bridges": 45, "oxygens_on_one_Si": 6, "O_O_bonds": 0}, "structure_from_the_learned_potentials": {"cell_angstrom": [10.5, 10.5, 30.0], "elements": "O O O O O O Si O O O O Si O Si O O O O O O Si Si O O O Si O O Si Si O O Si O O O Si Si O O O Si O Si O Si O O O O O Si Si Si O O Si Si O Si O Si O Si O O O Si O O O Si O Hf Hf O O Hf O Hf Hf O O Hf O O Hf O O O O O Hf Hf Hf O O O O O O Hf O Hf O O O Hf O Hf O Hf Hf Hf O O Hf O O O O O O Hf O O O O O O O O Hf O O O Hf Hf O O Hf Hf O O Ta O O O In O O Ta O Ta Ta O Ta O O O O O O O O Ta O O O In", "tags": "01110010100100101010101110010100001011001011010001100111001001001101110112221122112222222111111122212222122211122111112121111222112112212122211111111111111111111111111111", "positions_angstrom": [[5.513, 0.102, 5.734], [9.776, 0.631, 10.028], [0.002, 6.484, 12.313], [6.172, 6.819, 10.506], [1.048, 9.253, 6.497], [4.401, 6.578, 8.622], [4.31, 3.2, 9.774], [0.268, 1.223, 5.692], [6.48, 2.416, 11.937], [9.171, 1.807, 7.678], [7.974, 6.078, 5.564], [3.517, 2.181, 14.068], [6.774, 4.021, 6.542], [9.333, 6.546, 8.306], [8.309, 0.537, 12.106], [2.059, 8.61, 8.811], [9.731, 8.886, 11.326], [5.366, 3.629, 8.624], [9.372, 6.67, 9.914], [2.837, 3.448, 9.184], [5.17, 7.641, 9.549], [8.251, 4.642, 6.343], [4.652, 4.162, 11.03], [8.061, 7.087, 12.223], [4.573, 3.329, 13.536], [6.03, 10.327, 8.748], [4.247, 4.987, 6.58], [6.479, 0.282, 10.225], [10.263, 1.562, 8.831], [2.6, 8.757, 10.317], [8.074, 7.434, 7.751], [4.642, 2.486, 6.325], [9.298, 1.867, 6.058], [9.106, 3.44, 5.621], [2.346, 10.275, 10.807], [2.879, 0.58, 6.232], [6.78, 0.828, 11.724], [1.525, 6.176, 11.843], [4.71, 0.629, 8.207], [7.489, 8.835, 5.637], [3.983, 1.473, 15.426], [4.408, 0.924, 6.617], [2.494, 5.728, 13.034], [2.878, 1.187, 11.359], [7.22, 0.104, 7.694], [5.563, 3.712, 12.287], [5.75, 8.758, 8.51], [9.016, 5.047, 7.732], [2.831, 7.26, 6.676], [1.794, 2.408, 11.306], [1.947, 7.593, 11.197], [1.318, 0.357, 6.613], [1.547, 7.996, 7.403], [1.525, 3.52, 10.139], [6.601, 2.256, 17.006], [1.409, 5.007, 10.717], [7.268, 7.373, 6.318], [4.265, 6.544, 7.0], [5.994, 10.424, 12.817], [5.257, 3.793, 7.011], [1.049, 0.831, 8.15], [6.551, 6.577, 12.067], [5.643, 7.14, 6.357], [7.098, 10.354, 6.082], [4.17, 1.722, 10.506], [4.189, 8.519, 10.478], [0.276, 7.023, 7.686], [9.712, 10.496, 11.513], [6.439, 5.037, 12.581], [0.199, 3.041, 9.371], [8.124, 0.929, 5.42], [9.431, 7.302, 11.414], [2.63, 1.72, 19.988], [0.429, 1.906, 24.149], [0.43, 7.161, 24.147], [5.682, 3.06, 24.571], [8.912, 6.274, 16.663], [3.889, 0.138, 20.417], [9.183, 8.311, 24.572], [9.18, 9.746, 23.043], [0.666, 0.732, 20.489], [9.422, 10.143, 20.794], [2.174, 8.309, 24.573], [7.429, 7.163, 24.152], [7.429, 0.657, 22.563], [3.929, 0.657, 22.561], [2.18, 4.496, 23.05], [5.68, 8.311, 24.58], [9.18, 5.869, 24.521], [6.012, 7.176, 20.351], [7.432, 0.075, 18.835], [5.672, 9.792, 20.937], [5.64, 4.088, 16.988], [4.633, 10.478, 16.449], [7.145, 5.457, 20.262], [0.886, 5.105, 15.713], [7.433, 3.383, 22.756], [3.93, 5.908, 22.565], [0.433, 5.9, 22.568], [2.85, 9.425, 17.032], [0.431, 3.374, 22.758], [3.929, 7.159, 24.152], [5.677, 0.619, 24.517], [2.178, 9.744, 23.042], [3.964, 4.104, 16.033], [0.429, 8.624, 22.749], [2.182, 5.867, 24.522], [5.681, 4.5, 23.046], [6.71, 5.503, 18.219], [0.516, 6.207, 20.411], [9.283, 9.98, 16.902], [5.679, 9.748, 23.048], [9.183, 4.498, 23.049], [6.383, 1.815, 19.139], [0.081, 2.499, 20.252], [4.884, 0.25, 18.479], [9.154, 9.318, 19.027], [5.168, 1.858, 20.696], [2.178, 3.056, 24.579], [8.963, 1.641, 14.868], [3.93, 3.382, 22.761], [4.779, 3.229, 18.588], [2.385, 4.68, 20.858], [3.79, 3.322, 20.295], [0.556, 10.155, 18.648], [9.178, 0.616, 24.516], [3.93, 8.631, 22.763], [0.429, 0.65, 22.564], [0.212, 5.176, 18.526], [9.142, 5.064, 20.785], [7.428, 5.91, 22.568], [5.345, 8.102, 17.265], [2.696, 5.04, 14.881], [9.18, 3.059, 24.576], [5.678, 5.869, 24.52], [4.416, 9.164, 14.893], [7.43, 1.913, 24.145], [3.912, 6.647, 20.614], [7.429, 8.631, 22.761], [2.178, 0.614, 24.514], [3.928, 1.909, 24.146], [6.007, 8.869, 19.187], [2.161, 9.906, 21.008], [1.097, 0.526, 15.666], [0.252, 6.322, 16.934], [3.841, 5.96, 18.684], [5.677, 7.56, 13.009], [3.937, 8.49, 19.435], [9.458, 3.565, 19.067], [9.842, 7.608, 19.748], [2.074, 2.973, 14.269], [8.231, 1.054, 16.44], [3.16, 6.701, 15.948], [7.102, 6.931, 16.712], [3.412, 7.461, 17.627], [9.178, 2.179, 17.548], [0.915, 9.649, 16.802], [7.672, 8.032, 18.331], [0.387, 8.045, 15.963], [2.095, 7.257, 20.864], [7.449, 3.411, 19.618], [0.339, 0.468, 12.538], [5.379, 4.702, 20.911], [7.306, 8.058, 15.184], [6.27, 5.58, 15.747], [6.043, 9.053, 14.132], [1.522, 7.34, 18.077], [6.545, 10.476, 15.687], [3.29, 1.053, 12.925], [0.398, 1.672, 14.117]]}, "structure_after_r2SCAN": {"cell_angstrom": [10.5, 10.5, 30.0], "elements": "O O O O O O Si O O O O Si O Si O O O O O O Si Si O O O Si O O Si Si O O Si O O O Si Si O O O Si O Si O Si O O O O O Si Si Si O O Si Si O Si O Si O Si O O O Si O O O Si O Hf Hf O O Hf O Hf Hf O O Hf O O Hf O O O O O Hf Hf Hf O O O O O O Hf O Hf O O O Hf O Hf O Hf Hf Hf O O Hf O O O O O O Hf O O O O O O O O Hf O O O Hf Hf O O Hf Hf O O Ta O O O In O O Ta O Ta Ta O Ta O O O O O O O O Ta O O O In", "tags": "01110010100100101010101110010100001011001011010001100111001001001101110112221122112222222111111122212222122211122111112121111222112112212122211111111111111111111111111111", "positions_angstrom": [[5.513, 0.102, 5.734], [9.771, 0.645, 10.036], [-0.041, 6.492, 12.303], [6.124, 6.822, 10.535], [1.048, 9.253, 6.497], [4.401, 6.578, 8.622], [4.303, 3.189, 9.777], [0.268, 1.223, 5.692], [6.43, 2.44, 11.957], [9.171, 1.807, 7.678], [7.974, 6.078, 5.564], [3.344, 2.23, 14.07], [6.774, 4.021, 6.542], [9.333, 6.546, 8.306], [8.248, 0.552, 12.088], [2.059, 8.61, 8.811], [9.647, 8.888, 11.32], [5.366, 3.629, 8.624], [9.351, 6.665, 9.912], [2.837, 3.448, 9.184], [5.153, 7.65, 9.554], [8.251, 4.642, 6.343], [4.602, 4.15, 11.041], [8.018, 7.046, 12.231], [4.484, 3.3, 13.558], [6.03, 10.327, 8.748], [4.247, 4.987, 6.58], [6.442, 0.294, 10.23], [10.263, 1.562, 8.831], [2.579, 8.762, 10.324], [8.074, 7.434, 7.751], [4.642, 2.486, 6.325], [9.298, 1.867, 6.058], [9.106, 3.44, 5.621], [2.303, 10.27, 10.822], [2.879, 0.58, 6.232], [6.714, 0.849, 11.737], [1.482, 6.185, 11.844], [4.71, 0.629, 8.207], [7.489, 8.835, 5.637], [3.72, 1.515, 15.456], [4.408, 0.924, 6.617], [2.39, 5.744, 13.086], [2.835, 1.187, 11.364], [7.22, 0.104, 7.694], [5.48, 3.714, 12.328], [5.75, 8.758, 8.51], [9.016, 5.047, 7.732], [2.831, 7.26, 6.676], [1.75, 2.398, 11.281], [1.931, 7.592, 11.2], [1.318, 0.357, 6.613], [1.547, 7.996, 7.403], [1.516, 3.524, 10.128], [6.262, 2.306, 17.039], [1.399, 5.005, 10.727], [7.268, 7.373, 6.318], [4.265, 6.544, 7.0], [5.908, 10.466, 12.83], [5.257, 3.793, 7.011], [1.049, 0.831, 8.15], [6.486, 6.591, 12.105], [5.643, 7.14, 6.357], [7.098, 10.354, 6.082], [4.138, 1.712, 10.514], [4.169, 8.539, 10.467], [0.276, 7.023, 7.686], [9.654, 10.499, 11.517], [6.333, 5.056, 12.63], [0.197, 3.053, 9.341], [8.124, 0.929, 5.42], [9.376, 7.299, 11.414], [2.204, 1.81, 20.052], [0.01, 1.973, 24.221], [0.01, 7.228, 24.219], [5.263, 3.126, 24.642], [8.572, 6.289, 16.815], [3.474, 0.222, 20.462], [8.764, 8.377, 24.644], [8.761, 9.813, 23.115], [0.256, 0.809, 20.566], [9.038, 10.169, 20.86], [1.755, 8.375, 24.645], [7.01, 7.229, 24.224], [7.01, 0.724, 22.634], [3.509, 0.723, 22.632], [1.76, 4.562, 23.122], [5.26, 8.377, 24.652], [8.76, 5.935, 24.593], [5.589, 7.231, 20.409], [7.052, 0.131, 18.949], [5.234, 9.857, 21.008], [5.304, 4.123, 17.02], [4.337, 10.505, 16.463], [6.725, 5.515, 20.327], [0.502, 5.139, 15.738], [7.014, 3.45, 22.828], [3.51, 5.975, 22.637], [0.013, 5.966, 22.64], [2.555, 9.488, 17.015], [0.012, 3.44, 22.83], [3.51, 7.226, 24.224], [5.257, 0.686, 24.589], [1.759, 9.81, 23.114], [3.651, 4.15, 16.017], [0.01, 8.69, 22.821], [1.763, 5.933, 24.594], [5.262, 4.566, 23.118], [6.264, 5.59, 18.29], [0.104, 6.278, 20.504], [8.939, 10.092, 16.975], [5.26, 9.814, 23.12], [8.764, 4.564, 23.121], [6.002, 1.875, 19.178], [-0.428, 2.532, 20.29], [4.518, 0.315, 18.505], [8.783, 9.39, 19.085], [4.757, 1.94, 20.72], [1.758, 3.122, 24.65], [8.716, 1.664, 14.866], [3.51, 3.448, 22.833], [4.392, 3.303, 18.609], [1.983, 4.751, 20.932], [3.387, 3.406, 20.316], [0.198, 10.224, 18.715], [8.759, 0.683, 24.588], [3.511, 8.697, 22.835], [0.01, 0.716, 22.636], [-0.039, 5.29, 18.587], [8.732, 5.138, 20.821], [7.009, 5.976, 22.64], [4.983, 8.145, 17.324], [2.331, 5.073, 14.945], [8.76, 3.125, 24.647], [5.258, 5.935, 24.592], [4.207, 9.195, 14.877], [7.01, 1.98, 24.217], [3.489, 6.728, 20.696], [7.009, 8.697, 22.833], [1.759, 0.681, 24.586], [3.509, 1.976, 24.218], [5.62, 8.937, 19.271], [1.761, 9.989, 21.082], [0.79, 0.535, 15.762], [-0.08, 6.402, 16.96], [3.368, 6.035, 18.77], [5.628, 7.608, 13.023], [3.534, 8.573, 19.481], [9.094, 3.7, 19.065], [9.478, 7.662, 19.751], [1.875, 2.993, 14.233], [7.937, 1.146, 16.441], [2.76, 6.724, 16.033], [6.765, 6.971, 16.812], [3.052, 7.547, 17.685], [8.832, 2.333, 17.528], [0.592, 9.644, 16.891], [7.287, 8.091, 18.431], [-0.054, 8.117, 15.965], [1.677, 7.338, 20.91], [7.057, 3.498, 19.61], [0.258, 0.456, 12.577], [4.968, 4.762, 20.973], [7.042, 8.117, 15.319], [5.976, 5.618, 15.806], [5.862, 9.113, 14.174], [1.131, 7.598, 18.044], [6.276, 10.548, 15.713], [3.196, 1.075, 12.94], [0.186, 1.652, 14.172]]}, "run_times": ["melt and quench of 2 cells with the learned potential PET-MAD, 64 runs (170 atoms): 2,376 to 5,275 s each on 4 vCPUs (AMD EPYC, Intel Xeon).", "r²SCAN relaxation, 128 runs (170 atoms): 103 to 959 s each on 16 vCPUs (AMD EPYC, Intel Xeon).", "HSE06 single point, 4 runs (170 atoms): 453 to 756 s each on 16 vCPUs (AMD EPYC, Intel Xeon)."]}